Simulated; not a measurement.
{"formula": "Na2NpO3", "space_group": "C2/m", "property": "Bader charges", "method": {"name": "r²SCAN+U (U = 1 eV on Np), with Bader's analysis of the density", "program": "our DFT code", "known_error": "In our tests on over 100 crystals, our DFT code's and VASP's mean charges of an element differed by 0.01 e in the median, and by about 0.3 e at most, in perchlorates, where our DFT code's match a calculation with all the electrons."}, "notes": ["A Bader charge is not an oxidation state: in a salt it's usually smaller, and in an alloy it also counts how the atoms share the space.", "Our own script averages the atoms' charges, and gives any maximum of the density on a bond between two like atoms of a non-metal or metalloid to those atoms.", "The values leave out spin–orbit coupling.", "The remaining notes are on the crystal's structure and ground state.", "The ground state's moments on neptunium are the spins alone, without the orbital moments that spin–orbit coupling brings. The real moments on neptunium, and their order, may be quite different, or they may vanish.", "With spin–orbit coupling a gap in r²SCAN+U is usually too narrow, so it needn't be nearer the real one than the gap without.", "r²SCAN+U can choose the wrong magnetic order, or give one to a crystal that really has none."], "caution": "The crystal's structure or ground state is in some doubt; see the notes after the results.", "structure": {"cell": {"a": 6.002, "b": 10.352, "c": 5.863, "beta": 110.34}, "sites": [["Na", "2a", 0, 0, 0], ["Na", "2d", 0, 0.5, 0.5], ["Na", "4g", 0, 0.3432, 0], ["Np", "4h", 0, 0.1672, 0.5], ["O", "4i", 0.2123, 0, 0.7237], ["O", "8j", 0.2439, 0.1816, 0.2819]], "relaxed_in": "r²SCAN+U (U = 1 eV on Np)", "starting_structure": "a calculated one from the Alexandria database"}, "values": {"mean_charges_e": {"Na": 0.87, "Np": 2.4, "O": -1.38}, "mean_basin_volumes_Å3": {"Na": 8.6, "Np": 16.7, "O": 17.1}}, "ground_state": {"method": "r²SCAN+U", "program": "our DFT code", "energy_above_hull_meV_per_atom": 0, "magnetic_order": "ferromagnetic", "kind_of_order_is_decided_in_this_method": false}, "notes_on_the_results": {"notes": ["The remaining notes are on the crystal's structure and ground state.", "The magnetic order is undecided, since the lowest states are too close to rank with confidence."]}, "run_times": {"this_property": ["Our DFT code, r²SCAN+U single point with Bader charges (12 atoms, 384 k-points, spin-polarised): 31 s on 16 vCPUs (AMD EPYC)."]}}